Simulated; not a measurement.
{"fragment": "CH3CHC", "formula": "C3H4", "face": "NiSi₂(111)", "about": "Part of a network of reactions for the thermal atomic layer deposition of NiSi2 on itself. The slab was cut from the crystal at rev-vdW-DF2's lattice (a = 5.437 Å), and is 10.9 Å thick, with its lowest 50% of atoms held and Si outermost. In rev-vdW-DF2 it had the lowest surface energy of 18 endings of 9 low-index faces that aren't polar, each in its smallest cell, at chemical potentials midway between those of the film's equilibria with its two neighbouring solids. In rev-vdW-DF2's tests of this slab with Cl, CO and an adatom, a finer k-mesh than the energies' moved an energy of adsorption by up to 0.02 eV (2.5%), a wider cell (where the site was the same) by 0.009 eV (1.1%), and more held layers by 0.01 eV (1.2%), where the percentages are of those energies' mean size.", "method": "Plane-wave PAW DFT. rev-vdW-DF2 made the structures and vibrations, from starts that learned potentials proposed, and r²SCAN+rVV10, optB88-vdW and RPBE are single points on those structures. optB88-vdW is close kin to rev-vdW-DF2, so their agreement shows little, and RPBE has no dispersion, so it binds large fragments too weakly. A star marks what is adsorbed. Each fragment is alone in its cell on a clean face, where a film that grows is crowded and rough. Energies are electronic, with no zero-point energy unless they say so. The slab is Ni36Si72, with its lowest 54 atoms held, in a cell of 1.15 nm² by 27.5 Å, with a dipole correction. Its k-mesh is 2×2 shifted for structures and 3×3 shifted for energies, which are extrapolated from a Gaussian smearing of 0.2 eV. Each energy had a search for lower electronic states. rev-vdW-DF2's also tested for a magnet, and the other methods have spin only where it found one. Free molecules and solids were relaxed in rev-vdW-DF2 too, in cells and meshes of their own, and each method has one cutoff for them and the slab. Atoms count as bonded within 1.22 times the sum of their covalent radii plus 0.1 Å, and hollows of different stacking aren't told apart. Wavenumbers are with the slab held still, so by the reduced mass the stretch of a bond to one of its atoms is too low, by up to about half where that atom is much the lighter.", "search": "The learned potential PET-MAD relaxed 112 starts, which were made by docking it at random sites. It then tried 64 changes to the lowest. Another learned potential relaxed 144 more starts. DFT relaxed 2 of the proposed structures.", "known_errors": ["Against 9 binding energies of H, O and small molecules on Ru, Rh and Ir, derived from measurements, the mean absolute error was 0.33 eV (29% of the mean size) in rev-vdW-DF2, 0.49 (43%) in r²SCAN+rVV10, 0.33 (29%) in optB88-vdW and 0.29 (25%) in RPBE. In rev-vdW-DF2, all of them were too strong. RPBE's error is mostly that of NH₃ and two alkanes, which it binds too weakly or not at all. In rev-vdW-DF2, 7 differences between them of over 0.2 eV (0.61 on average) were 25% off, and 100% had the right sign. So rev-vdW-DF2 missed our pass mark (0.2 eV and 25%, with differences under 50% off and 85% right in sign). Trends between faces are barely tested. No measured case had a halogen, a precursor or a large ligand, or was on Mo or a compound.", "A random 75 early fragments were searched again, about three times as hard and from another seed. In rev-vdW-DF2 that found a state over 0.1 eV lower (3% of a mean formation energy) in 6 of them, by at most 0.8 eV. The larger ones among them had had about 50 to 65 starts on PET-MAD, where later ones have 112."], "formation_energy_eV": {"reaction": "3 CH4(g) → CH3CHC* + 4 H2(g)", "rev-vdW-DF2": 3.29, "r²SCAN+rVV10": 3.7, "optB88-vdW": 3.23, "RPBE": 4.18, "range": "0.95 eV, 26% of their mean size (0.47 eV without RPBE)", "signs": "agree"}, "in_rev-vdW-DF2": {"bonded": "C to 1 Ni and 2 Si; C to 1 Si", "bonds_to_the_slab_Å": {"C1–Si(s)": [1.95, 1.95], "C1–Ni(s)": [2.02], "C2–Si(s)": [2.0]}, "own_bonds_Å": {"C1–C2": 1.52, "C2–H3": 1.1, "C2–C4": 1.52, "C4–H5": 1.1, "C4–H6": 1.1, "C4–H7": 1.1}, "bader_charge_e": -1.78, "bader_charges_e": {"C1": -1.36, "C2": -0.48, "H3": 0.02, "C4": 0.03, "H5": 0.01, "H6": 0.01, "H7": -0.01}, "work_function_eV": {"clean": 4.74, "with_it": 4.53}, "d_band_centre_of_the_bonded_atoms_when_clean_eV": -2.67, "largest_move_of_a_slab_atom_Å": 0.37, "poses_and_their_eV_above_it_on_the_structures_mesh": [["C to 1 Ni and 2 Si; C to 1 Si", 0.0], ["C to 1 Ni and 1 Si", 0.24]], "structure_Å": "C1 0.00 0.00 0.89; C2 1.13 -0.71 1.62; H3 0.79 -1.67 2.05; C4 1.90 0.09 2.66; H5 1.22 0.40 3.47; H6 2.72 -0.50 3.09; H7 2.34 1.00 2.22; Ni(s) 0.33 -0.18 -1.10; Si(s) -1.48 -1.04 0.17; Si(s) 0.19 1.81 0.18; Si(s) 2.17 -1.24 -0.01"}, "run_times": ["a search for a fragment's poses with the learned potential PET-MAD (115 atoms): 825 s on 16 vCPUs (AMD EPYC).", "relaxations with a learned potential, and not DFT (115 atoms): 29 s on one shared H100.", "rev-vdW-DF2 relaxation of a slab, 3 runs (108 to 115 atoms): 33 to 133 s each on 16 vCPUs (AMD EPYC).", "rev-vdW-DF2 single point on a slab, with a search for lower electronic states, 3 runs (108 to 115 atoms): 26 to 455 s each on 16 vCPUs (AMD EPYC).", "r²SCAN+rVV10 single point on a slab, with a search for lower electronic states, 2 runs (108 to 115 atoms): 128 to 254 s each on 16 vCPUs (AMD EPYC).", "optB88-vdW single point on a slab, with a search for lower electronic states, 2 runs (108 to 115 atoms): 47 to 104 s each on 16 vCPUs (AMD EPYC).", "RPBE single point on a slab, with a search for lower electronic states, 2 runs (108 to 115 atoms): 45 to 66 s each on 16 vCPUs (AMD EPYC).", "rev-vdW-DF2 force constants of an adsorbate by finite differences in the DFT code, 2 runs (115 atoms): 418 to 695 s each on 16 vCPUs (AMD EPYC)."]}